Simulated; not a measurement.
{"formula": "YHf2P3", "space_group": "Immm", "property": "Bader charges", "method": {"name": "r²SCAN, with Bader's analysis of the density", "program": "our DFT code", "known_error": "In our tests on over 100 crystals, our DFT code's and VASP's mean charges of an element differed by 0.01 e in the median, and by about 0.3 e at most, in perchlorates, where our DFT code's match a calculation with all the electrons."}, "notes": ["Sites are numbered by element in the order of the structure's list, and are given only where an element's atoms differ by 0.05 e or more.", "A Bader charge is not an oxidation state: in a salt it's usually smaller, and in an alloy it also counts how the atoms share the space.", "Our own script averages the atoms' charges, and gives any maximum of the density on a bond between two like atoms of a non-metal or metalloid to those atoms.", "Electrons between the atoms, as in an electride, count as an atom's unless the density has a maximum there.", "The values leave out spin–orbit coupling."], "values": {"mean_charges_e": {"Y": 1.74, "Hf": 1.85, "P": -1.81}, "charges_of_unlike_sites_e": {"P1": -1.86, "P2": -1.79}, "mean_basin_volumes_Å3": {"Y": 14.0, "Hf": 13.7, "P": 24.7}}, "structure": {"cell": {"a": 3.783, "b": 5.367, "c": 11.371}, "sites": [["Y", "2a", 0, 0, 0], ["Hf", "4i", 0, 0, 0.3386], ["P", "2d", 0.5, 0, 0.5], ["P", "4j", 0.5, 0, 0.1769]], "relaxed_in": "r²SCAN", "starting_structure": "a calculated one from the Alexandria database"}, "ground_state": {"method": "r²SCAN", "program": "our DFT code", "energy_above_hull_meV_per_atom": 60, "magnetic_order": "none"}, "run_times": {"this_property": ["Our DFT code, r²SCAN single point with Bader charges (6 atoms, 960 k-points): 32 s on 4 vCPUs (Intel Xeon)."]}}